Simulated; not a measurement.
{"formula": "Rb4AcPa3O12", "space_group": "Im-3m", "property": "relaxed structure and formation energy", "method": {"name": "r²SCAN", "program": "dft", "known_error": "On compounds of Pa to Cm in our tests, with or without rVV10, it missed over 50 measured formation enthalpies by 0.07 to 0.08 eV per atom and 147 volumes by 2.2% on average."}, "notes": ["A learned potential took the relaxation's first steps, and DFT finished it. No distortion of lower symmetry was looked for, except any that an order of spins or orbitals brings, so the crystal may be unstable against one.", "The values with spin–orbit coupling rest on a further run, with no atom moved and the spins started along c. All the others leave it out. With Pa to Cm we haven't tested the coupling's effect on the formation energy against measurement, and it can differ much between functionals and between programs.", "The hull is built from a list of measured and predicted phases of these elements, in the same method. Most of those were relaxed by a learned potential and then loosely by DFT, which in a few left the potential's cell as it was.", "In our tests the cohesive energies of Th to Cm missed by up to 1 eV per atom.", "The states at the Fermi level are averaged over about 0.1 eV.", "A label such as O1 counts that element's sites, in the structure's order.", "The formation energy is relative to bcc Rb, fcc Ac, tetragonal Pa and O₂ molecules.", "Our list of phases has no other structure of this formula, so none was compared.", "Few compounds of Pa have been made, so a missing competing phase is likelier than usual.", "Actinium and protactinium have no stable isotopes, so this crystal is radioactive.", "Without a U, r²SCAN can turn an insulating oxide or halide with moments into a metal.", "r²SCAN can give a metal moments that are too large, or that the real one lacks, and can choose the wrong order."], "caution": "Some of these results are doubtful; see the notes after them.", "structure": {"cell": {"a": 8.932}, "sites": [["Rb", "8c", 0.25, 0.25, 0.25], ["Ac", "2a", 0, 0, 0], ["Pa", "6b", 0, 0.5, 0.5], ["O", "12d", 0.25, 0, 0.5], ["O", "12e", 0.2706, 0, 0]], "relaxed_in": "r²SCAN", "before_relaxation": {"source": "a calculated one from the Alexandria database", "space_group": "Im-3m", "cell": {"a": 8.999}, "sites": [["Rb", "8c", 0.25, 0.25, 0.25], ["Ac", "2a", 0, 0, 0], ["Pa", "6b", 0, 0.5, 0.5], ["O", "12d", 0.25, 0, 0.5], ["O", "12e", 0.2707, 0, 0]]}}, "values": {"formation_energy_eV_per_atom": -3.018, "energy_above_hull_meV_per_atom": 83, "cohesive_energy_eV_per_atom": 6.01, "band_gap_eV": 0.0, "states_at_fermi_level_per_eV_per_atom": 0.44, "unenhanced_sommerfeld_coefficient_mJ_per_K2_per_mol_of_atoms": 1.05, "density_g_per_cm3": 6.78, "volume_Å3_per_atom": 17.81, "magnetic_order": "ferromagnetic", "kind_of_order_is_decided_in_this_method": false, "net_moment_μB_per_formula_unit": 0.67, "formation_energy_with_spin_orbit_eV_per_atom": -3.067, "band_gap_with_spin_orbit_eV": 0.0, "dimensions_of_bonding": 3, "is_polar": false, "nearest_neighbours_Å": {"Pa–O": 2.05, "Ac–O": 2.42, "Rb–O": 3.16}, "neighbours": {"Rb": "12 O at 3.16 Å [RbO₁₂ cuboctahedron]", "Ac": "6 O at 2.42 Å [AcO₆ octahedron]", "Pa": "6 O (2 at 2.05 and 4 at 2.23 Å) [PaO₆ octahedron]", "O1": "2 Pa at 2.23 Å (180° apart) and 4 Rb at 3.16 Å", "O2": "1 Pa at 2.05 Å, 1 Ac at 2.42 Å and 4 Rb at 3.16 Å"}, "shortest_distances_of_other_pairs_Å": {"Rb–Ac": 3.87, "Rb–Pa": 3.87}, "lowest_mixture_of_other_formulas": [{"formula": "RbPaO3", "space_group": "Pm-3m", "share_of_atoms": 0.583, "formation_energy_eV_per_atom": -3.357, "structure_is_from": "the Materials Project"}, {"formula": "Ac3PaO7", "space_group": "Cmcm", "share_of_atoms": 0.183, "formation_energy_eV_per_atom": -3.817, "structure_is_from": "Alexandria"}, {"formula": "Rb3PaO4", "space_group": "P2/c", "share_of_atoms": 0.133, "formation_energy_eV_per_atom": -2.624, "structure_is_by_analogy": true}, {"formula": "RbO2", "space_group": "Immm", "share_of_atoms": 0.1, "formation_energy_eV_per_atom": -0.936, "structure_is_by_analogy": true}], "energy_above_that_mixture_meV_per_atom": 83}, "notes_on_the_results": {"notes": ["Through its 6 O, Ac shares corners with 6 Pa. Through its 6 O, Pa shares corners with 2 Ac and 4 Pa (Pa–O–Pa 180°). That count leaves out Rb.", "The magnetic order is undecided, since the lowest states are too close to rank with confidence.", "Its Fermi level lies about 0.4 eV below a gap of about 3.4 eV, with 2 holes between them for every 20 atoms.", "Its states at the Fermi level have no value with spin–orbit coupling, since the ground state and the further runs with it and without it don't all have the same net moment, which may or may not be the coupling's doing.", "The moments vanish in a run with spin–orbit coupling, so the magnetic order that is given may exist only without it."]}, "run_times": {"relaxation_and_ground_state": ["The learned potential PET-MAD, first guess at the structure, which DFT may not use (20 atoms): 16 s on 4 vCPUs (AMD EPYC).", "r²SCAN single point, 9 runs (20 atoms): from 20 s (4×4×4 k-mesh, light settings) to 2.1 min (4×4×4 k-mesh, spin-polarised, light settings) on 4 vCPUs (Intel Xeon), summing to 10 min.", "r²SCAN single point, 3 runs (spin-polarised): from 28 s (20 atoms, 4×4×4 k-mesh, light settings) to 97 s (20 atoms, 7×7×7 k-mesh) on 16 vCPUs (Intel Xeon), summing to 2.7 min.", "r²SCAN relaxation (20 atoms, 5×5×5 k-mesh, 5 steps): 41 s on 16 vCPUs (Intel Xeon).", "r²SCAN single point with band energies, 2 runs (20 atoms, 7×7×7 k-mesh, spin-polarised): 46 s (bands at 11 k-points) and 80 s (bands at 47 k-points) on 16 vCPUs (Intel Xeon).", "r²SCAN single point with density of states (20 atoms, 4×4×4 k-mesh, 8×8×8 k-mesh for the density of states, spin-polarised): 31 s on 16 vCPUs (Intel Xeon).", "r²SCAN+SOC single point with density of states, 3 runs (20 atoms, 4×4×4 k-mesh, 8×8×8 k-mesh for the density of states): 7.7 to 13 min each on 16 vCPUs (Intel Xeon), summing to 29 min.", "Together these used 10 vCPU-hours."]}}